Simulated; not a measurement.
{"formula": "NaTiF4", "space_group": "Pbcn", "property": "phonon spectrum", "method": {"name": "harmonic phonons by finite displacements in r²SCAN+U", "program": "The DFT code for the forces and phonopy 4.13 for the interpolation, with our own scripts for the force constants and sums", "known_error": "In our tests of r²SCAN on magnetic insulators, mostly with a U, the highest optical frequency at Γ, without any longitudinal shift, was typically 1% from the measured one and at worst 35% (17 crystals), and the entropy, which lacks the spins' part, up to 22% too low (4)."}, "notes": ["The force constants are from frozen waves at 8 distinct wavevectors, on a superlattice that is at least 9 Å across.", "The LO–TO splitting is from Born charges and ε∞ found by perturbation theory with PBEsol+U, on the crystal as relaxed in PBEsol+U, with a U of 4 eV on Ti, so the longitudinal modes and the highest frequency are less sure than the rest.", "The optical frequencies at Γ are without the shift of the longitudinal modes.", "On a superlattice under 10 Å across the displacements may be off by 5% or more, since it has few of the long waves on which they rest.", "The sums over the modes are given whether or not the crystal survives to each temperature, and leave out anharmonicity, thermal expansion and the spins' part.", "An instability between the calculated wavevectors could be missed, as could a weak one to a uniform strain.", "The Debye temperature is that of a Debye spectrum with the same mean frequency, and can lie far from the usual one, which rests on the sound waves.", "The dispersion's lines are in the reciprocal axes of the conventional cell, and run from Γ up to the wave that doubles the primitive cell. A point with * is interpolated, which is least sure for the lowest branches, and can make a real mode imaginary. At ζ = 0 the longitudinal modes have their shift for that direction. On a superlattice under 10 Å across, a low mode with * can be off by half or more, as one was in our test of HfVGe.", "Wavevectors q are in the reciprocal axes of the conventional cell.", "The remaining notes are on the crystal's structure and ground state.", "In our tests on five chlorides and bromides, the gap in r²SCAN with a U was up to 1.5 eV too narrow. We have tested no fluoride, whose gap may be several eV too narrow.", "r²SCAN+U can choose the wrong magnetic order, or give one to a crystal that really has none.", "A U can give moments to a compound with one d electron that really has none, as it does the metal SrVO₃, and VO₂, whose ions really pair."], "values": {"has_imaginary_modes": false, "highest_frequency_cm-1": 683, "optical_frequencies_at_gamma_cm-1": [47, 63, 72, 76, 101, 106, 112, 113, 117, 120, 126, 129, 131, 132, 142, 144, 149, 162, 165, 172, 174, 176, 193, 202, 202, 208, 211, 222, 225, 225, 227, 235, 238, 240, 247, 247, 247, 248, 252, 263, 266, 271, 272, 280, 300, 301, 303, 304, 318, 387, 395, 402, 402, 441, 441, 443, 444, 447, 447, 452, 469, 539, 550, 556, 566, 570, 570, 576, 676], "highest_longitudinal_frequency_at_gamma_cm-1": 682, "frequencies_at_zone_boundary_cm-1": {"q = (0, 0, 1/2)": [35, 35, 46, 46, 68, 68, 72, 72, 110, 110, 119, 119, 124, 124, 131, 131, 138, 138, 145, 145, 166, 166, 171, 171, 184, 184, 207, 207, 211, 211, 224, 224, 229, 229, 230, 230, 242, 242, 247, 247, 258, 258, 262, 262, 285, 285, 291, 291, 299, 299, 314, 314, 391, 391, 406, 406, 441, 441, 443, 443, 449, 449, 460, 460, 548, 548, 559, 559, 570, 570, 682, 682], "q = (1/2, 1/2, 0)": [72, 72, 85, 85, 99, 99, 104, 104, 111, 111, 120, 120, 131, 131, 133, 133, 144, 144, 146, 146, 154, 154, 160, 160, 168, 168, 175, 175, 178, 178, 193, 193, 227, 227, 237, 237, 246, 246, 250, 250, 265, 265, 273, 273, 286, 286, 297, 297, 298, 298, 315, 315, 402, 402, 419, 419, 441, 441, 441, 441, 462, 462, 473, 473, 559, 559, 559, 559, 584, 584, 587, 587], "q = (1/2, 0, 0)": [73, 73, 76, 76, 94, 94, 95, 95, 109, 109, 112, 112, 122, 122, 130, 130, 144, 144, 150, 150, 168, 168, 173, 173, 177, 177, 183, 183, 183, 183, 208, 208, 234, 234, 248, 248, 264, 264, 264, 264, 269, 269, 271, 271, 294, 294, 303, 303, 308, 308, 314, 314, 349, 349, 361, 361, 446, 446, 449, 449, 471, 471, 475, 475, 564, 564, 577, 577, 592, 592, 605, 605], "q = (0, 1/2, 0)": [76, 76, 90, 90, 103, 103, 108, 108, 113, 113, 118, 118, 120, 120, 130, 130, 147, 147, 155, 155, 159, 159, 165, 165, 183, 183, 191, 191, 201, 201, 208, 208, 214, 214, 240, 240, 240, 240, 264, 264, 275, 275, 275, 275, 284, 284, 291, 291, 321, 321, 338, 338, 339, 339, 349, 349, 449, 449, 450, 450, 461, 461, 505, 505, 561, 561, 581, 581, 584, 584, 612, 612], "q = (1/2, 0, 1/2)": [77, 77, 77, 77, 94, 94, 94, 94, 106, 106, 106, 106, 130, 130, 130, 130, 146, 146, 146, 146, 169, 169, 169, 169, 180, 180, 180, 180, 196, 196, 196, 196, 242, 242, 242, 242, 262, 262, 262, 262, 272, 272, 272, 272, 296, 296, 296, 296, 313, 313, 313, 313, 356, 356, 356, 356, 448, 448, 448, 448, 472, 472, 472, 472, 571, 571, 571, 571, 599, 599, 599, 599], "q = (0, 1/2, 1/2)": [79, 79, 79, 79, 108, 108, 108, 108, 116, 116, 116, 116, 124, 124, 124, 124, 151, 151, 151, 151, 168, 168, 168, 168, 182, 182, 182, 182, 205, 205, 205, 205, 224, 224, 224, 224, 254, 254, 254, 254, 280, 280, 280, 280, 285, 285, 285, 285, 326, 326, 326, 326, 347, 347, 347, 347, 449, 449, 449, 449, 477, 477, 477, 477, 575, 575, 575, 575, 602, 602, 602, 602], "q = (1/2, 1/2, 1/2)": [83, 83, 83, 83, 102, 102, 102, 102, 112, 112, 112, 112, 133, 133, 133, 133, 146, 146, 146, 146, 155, 155, 155, 155, 177, 177, 177, 177, 182, 182, 182, 182, 231, 231, 231, 231, 240, 240, 240, 240, 278, 278, 278, 278, 289, 289, 289, 289, 307, 307, 307, 307, 410, 410, 410, 410, 441, 441, 441, 441, 467, 467, 467, 467, 560, 560, 560, 560, 585, 585, 585, 585]}, "dispersion_cm-1": {"(ζ, 0, 0)": {"ζ = 0": [0, 0, 0, 47, 63, 73, 76, 101, 106, 112, 113, 117, 120, 129, 131, 132, 142, 144, 144, 149, 162, 165, 174, 174, 176, 193, 202, 202, 208, 211, 222, 225, 225, 231, 235, 238, 240, 247, 247, 248, 248, 252, 266, 271, 272, 277, 280, 300, 301, 303, 304, 337, 387, 395, 402, 403, 441, 441, 443, 447, 447, 452, 469, 511, 539, 550, 556, 570, 570, 576, 633, 676], "ζ = 1/4*": [47, 67, 69, 72, 74, 76, 86, 87, 101, 103, 112, 113, 115, 130, 130, 138, 139, 148, 150, 152, 162, 162, 166, 177, 179, 184, 191, 193, 201, 201, 208, 227, 231, 235, 235, 241, 246, 250, 253, 263, 263, 266, 271, 271, 277, 285, 292, 293, 294, 307, 319, 333, 361, 368, 388, 395, 441, 444, 446, 449, 457, 460, 473, 495, 551, 560, 567, 570, 574, 584, 625, 643], "ζ = 1/2": [73, 73, 76, 76, 94, 94, 95, 95, 109, 109, 112, 112, 122, 122, 130, 130, 144, 144, 150, 150, 168, 168, 173, 173, 177, 177, 183, 183, 183, 183, 208, 208, 234, 234, 248, 248, 264, 264, 264, 264, 269, 269, 271, 271, 294, 294, 303, 303, 308, 308, 314, 314, 349, 349, 361, 361, 446, 446, 449, 449, 471, 471, 475, 475, 564, 564, 577, 577, 592, 592, 605, 605]}, "(0, ζ, 0)": {"ζ = 0": [0, 0, 0, 47, 63, 73, 76, 101, 106, 112, 113, 117, 120, 126, 131, 132, 139, 142, 144, 149, 162, 165, 172, 174, 180, 193, 202, 202, 208, 211, 222, 225, 227, 229, 235, 238, 240, 247, 247, 248, 251, 252, 263, 266, 271, 280, 286, 300, 301, 304, 318, 328, 387, 395, 402, 403, 441, 443, 444, 447, 447, 452, 469, 539, 550, 552, 566, 570, 570, 576, 585, 676], "ζ = 1/4*": [39, 57, 72, 72, 88, 93, 94, 101, 104, 104, 112, 119, 120, 129, 129, 136, 143, 143, 147, 148, 161, 162, 171, 176, 177, 181, 188, 201, 203, 208, 208, 224, 226, 229, 234, 237, 240, 250, 251, 253, 257, 268, 268, 280, 280, 282, 286, 296, 297, 306, 323, 327, 364, 372, 382, 385, 445, 446, 449, 450, 450, 459, 483, 526, 552, 567, 572, 574, 578, 580, 586, 653], "ζ = 1/2": [76, 76, 90, 90, 103, 103, 108, 108, 113, 113, 118, 118, 120, 120, 130, 130, 147, 147, 155, 155, 159, 159, 165, 165, 183, 183, 191, 191, 201, 201, 208, 208, 214, 214, 240, 240, 240, 240, 264, 264, 275, 275, 275, 275, 284, 284, 291, 291, 321, 321, 338, 338, 339, 339, 349, 349, 449, 449, 450, 450, 461, 461, 505, 505, 561, 561, 581, 581, 584, 584, 612, 612]}, "(0, 0, ζ)": {"ζ = 0": [0, 0, 0, 52, 63, 73, 76, 101, 106, 112, 113, 119, 120, 126, 129, 132, 142, 144, 147, 149, 162, 165, 172, 174, 176, 193, 202, 202, 208, 211, 225, 225, 227, 235, 235, 238, 240, 247, 247, 247, 248, 252, 263, 271, 272, 280, 282, 301, 303, 304, 311, 318, 387, 395, 402, 410, 441, 441, 443, 444, 447, 450, 452, 469, 539, 550, 556, 566, 570, 570, 676, 682], "ζ = 1/4*": [18, 24, 36, 49, 64, 64, 73, 98, 105, 108, 117, 119, 121, 127, 127, 133, 139, 144, 145, 146, 163, 167, 171, 175, 177, 189, 204, 204, 209, 215, 219, 226, 228, 231, 233, 236, 240, 245, 247, 248, 253, 254, 262, 272, 276, 279, 289, 294, 301, 306, 309, 317, 388, 394, 403, 409, 441, 441, 443, 443, 448, 450, 455, 466, 542, 553, 554, 564, 570, 570, 679, 683], "ζ = 1/2": [35, 35, 46, 46, 68, 68, 72, 72, 110, 110, 119, 119, 124, 124, 131, 131, 138, 138, 145, 145, 166, 166, 171, 171, 184, 184, 207, 207, 211, 211, 224, 224, 229, 229, 230, 230, 242, 242, 247, 247, 258, 258, 262, 262, 285, 285, 291, 291, 299, 299, 314, 314, 391, 391, 406, 406, 441, 441, 443, 443, 449, 449, 460, 460, 548, 548, 559, 559, 570, 570, 682, 682]}}, "density_of_states": {"bin_width_cm-1": 40, "percent_of_modes": [0, 4, 12, 12, 12, 9, 11, 10, 3, 3, 1, 10, 1, 1, 8, 2, 1, 0]}, "mean_frequency_cm-1": 273, "mean_frequency_by_element_cm-1": {"Na": 194, "Ti": 314, "F": 283}, "debye_temperature_of_the_mean_frequency_K": 524, "widest_gap_cm-1": 21, "branch_groups": [{"branches": 56, "range_cm-1": [0, 419], "kinetic_energy_percent": {"F": 63, "Na": 21, "Ti": 15}}, {"branches": 16, "range_cm-1": [440, 683], "kinetic_energy_percent": {"F": 78, "Ti": 21}}], "zero_point_energy_meV_per_atom": 50.8, "vibrational_free_energy_meV_per_atom": {"50 K": 51, "100 K": 48, "200 K": 36, "298 K": 15, "600 K": -89, "1000 K": -285}, "vibrational_entropy_J_per_K_mol_atoms": {"50 K": 1.8, "100 K": 6.7, "200 K": 16.7, "298 K": 24.6, "600 K": 40.4, "1000 K": 52.8}, "isochoric_heat_capacity_J_per_K_mol_atoms": {"50 K": 4.1, "100 K": 10.7, "200 K": 18.0, "298 K": 21.1, "600 K": 23.8, "1000 K": 24.5}, "isochoric_specific_heat_at_298_K_J_per_g_K": 0.862, "mean_on_site_force_constant_N_per_m": {"Na": 60, "Ti": 364, "F": 118}, "rms_displacement_along_one_axis_at_298_K_Å": {"Na": 0.133, "Ti": 0.087, "F": 0.124}, "rms_displacement_along_one_axis_at_0_K_Å": {"Na": 0.069, "Ti": 0.042, "F": 0.067}, "rms_displacement_by_axis_at_298_K_Å": {"Na": {"a": 0.139, "b": 0.132, "c": 0.127}, "Ti": {"a": 0.086, "b": 0.081, "c": 0.093}, "F": {"a": 0.131, "b": 0.123, "c": 0.119}}}, "structure": {"cell": {"a": 4.961, "b": 5.801, "c": 11.009}, "sites": [["Na", "4a", 0, 0, 0], ["Ti", "4c", 0, 0.3334, 0.25], ["F", "8d", 0.1794, 0.3097, 0.0991], ["F", "8d", 0.2447, 0.0757, 0.3159]], "relaxed_in": "r²SCAN+U (U = 1.4 eV on Ti)", "starting_structure": "a measured one from the Crystallography Open Database"}, "ground_state": {"method": "r²SCAN+U", "program": "dft", "energy_above_hull_meV_per_atom": 0, "magnetic_order": "antiferromagnetic"}, "notes_on_the_results": {"notes": ["The zone's boundary is listed only where a wave doubles the cell. The softest mode there has 55% of its kinetic energy on F, 30% on Ti and 14% on Na, and moves the atoms mostly along b. F moves furthest.", "The forces are those of its calculated antiferromagnetic order at 0 K."]}, "run_times": {"this_property": ["r²SCAN+U single point, 89 runs (spin-polarised): from 24 s (24 atoms, 96 k-points) to 2.7 min (48 atoms, 48 k-points) on 16 vCPUs, summing to 2.6 h.", "PBEsol+U single point, 5 runs (24 atoms, spin-polarised): from 11 s (18 k-points, light settings) to 64 s (120 k-points) on 4 vCPUs, summing to 2.6 min.", "PBEsol+U search for the lowest filling of the orbitals, 2 runs (24 atoms, 8 k-points, spin-polarised, light settings): 16 s to 2.2 min each on 4 vCPUs (Intel Xeon).", "PBEsol+U relaxation (24 atoms, 36 k-points, spin-polarised, 6 steps): 50 s on 4 vCPUs (Intel Xeon 6975P-C).", "PBEsol+U single point with band energies (24 atoms, 120 k-points, bands at 71 k-points, spin-polarised): 4 s on one H100 GPU.", "PBEsol+U single point with band energies (24 atoms, 120 k-points, bands at 16 k-points, spin-polarised): 74 s on 4 vCPUs (Intel Xeon Platinum 8259CL).", "PBEsol+U DFPT permittivity and Born charges with their ground state (24 atoms, 36 k-points, further k-points of its own for the field's response, spin-polarised): 50 s on 16 vCPUs (AMD EPYC).", "phonopy, phonon spectrum and thermal properties from given force constants (24 atoms): 5 s on 4 vCPUs (AMD EPYC).", "phonopy, phonon density of states from given force constants (24 atoms): 3 s on 4 vCPUs (AMD EPYC).", "phonopy, phonon dispersion from given force constants (24 atoms): 2 s on 4 vCPUs (AMD EPYC).", "Together these used 42 vCPU-hours and 4 s of an H100."]}}